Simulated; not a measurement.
{"formula": "Mg2TiO4", "space_group": "P4_122", "property": "doping limits", "method": {"name": "r²SCAN supercells of the charged native defects, at one k-point, corrected for their size, and set against HSE06's band edges", "program": "VASP 6.6.1, with our DFT code for the band edges and the permittivity, and pydefect 0.10.1 for the correction", "known_error": "Where two crystals' limits differed by 0.75 eV or more, the one with the lower value had reached the higher measured carrier density in 26 of 26 p-type pairs, mostly against three oxides, and 36 of 47 n-type ones, and in wide gaps the limits can be too hopeful by 0.7 eV or more."}, "notes": ["The limits are from vacancies of Mg, Ti and O; interstitial Mg, Ti and O; the antisites O on Mg, O on Ti, Mg on O, Ti on O, Ti on Mg and Mg on Ti. Net charges are in brackets, with any spin. With its electrons paired, each is taken at its usual charges, or, if it has none, at growing charges of both signs, up to one that is too great for it, and beyond 4 only as far as its ions' full charges lead. Unpaired electrons are tried where one of those states has a level for them. A listed state needn't be the defect's stable one anywhere in the gap, and at a high charge may include carriers that the host traps beside it. The supercell has 112 atoms, and its images lie 11.9 Å apart. There, at one mean-value k-point, away from Γ, VASP relaxed 91 defect structures with PBEsol, and then, with r²SCAN, each defect's best at each charge that it held. A relaxation stops, often at its first step in the second functional, once it is predicted to gain under 4 meV more in the first or 8 meV in the second, and that gain is counted. One that runs out of steps may have up to 50 meV left. The size correction (after Kumagai and Oba) uses a static permittivity of 13.0 to 18.7 by axis.", "A limit is the Fermi level at which the first of these native defects costs nothing, and says nothing of whether a dopant dissolves or is shallow.", "The remaining notes are on the crystal's structure and ground state.", "In a wide-gap oxide of Ti, V, Nb, Ta, Mo or W, the gap in r²SCAN is typically 0 to 15% below the measured edge of absorption, by our tests."], "caution": "Some of these results are doubtful; see the notes after them.", "values": {"host_band_gap_eV": 5.23, "p_type_limit_above_valence_band_eV": 2.16, "n_type_limit_below_conduction_band_eV": 0.12, "growth_for_these_limits": "the best for each doping", "are_only_lower_bounds": true}, "structure": {"cell": {"a": 5.978, "c": 8.396}, "sites": [["Mg", "4a", 0, 0.2485, 0], ["Mg", "4c", 0.2521, 0.2521, 0.375], ["Ti", "4b", 0.5, 0.2365, 0], ["O", "8d", 0.0266, 0.2627, 0.7523], ["O", "8d", 0.2607, 0.4831, 0.9834]], "relaxed_in": "r²SCAN", "starting_structure": "a calculated one from the Materials Cloud three-dimensional crystals database, as copied in the data set Massive Atomic Diversity"}, "ground_state": {"method": "r²SCAN", "program": "our DFT code", "energy_above_hull_meV_per_atom": 5, "magnetic_order": "none"}, "notes_on_the_results": {"notes": ["Aligned by the mean electrostatic potential, HSE06's valence-band top lies 0.74 eV below r²SCAN's, and its conduction-band bottom 0.54 eV above r²SCAN's, whose gap is 3.95 eV with the supercell's settings. HSE06 can make a gap this wide too narrow, and both limits too hopeful. In our tests the limits were up to 0.7 eV too hopeful in main-group oxides and nitrides, and the gaps fell shortest in salts, while those of titanates and a tantalate were about right. The chemical potentials are bounded by the crystal's competing phases, calculated in our DFT code with r²SCAN at 0 K, and by O₂ at 1000 K and 1 bar, with free energies from CODATA and the NIST-JANAF tables. Any lower form of its own formula is ignored. These energies put the crystal 5 meV per atom above its competing phases of other formulas, which is within the functional's error, so it is taken as level with them, which narrows the chemical potentials' range or fixes them.", "p-type limit: 2.16 eV, counted from the valence-band top into the gap. With the Fermi level there, Ti on Mg (2+) costs nothing. This is with chemical potentials, counted from the elements at 0 K, of −4.85 eV for Mg, −8.06 eV for Ti and −1.10 eV for O, in equilibrium with O₂ gas at 1000 K and 1 bar, solid MgO from the Materials Project and solid MgTiO₃ from the Materials Project.", "In that growth, with the Fermi level at the valence-band top, the formation energies, in the order in which the donors would pin it, are −4.31 eV for Ti on Mg (2+), −5.60 eV for interstitial Ti (4+), −7.43 eV for Ti on O (6+), −2.13 eV for the O vacancy (2+), −3.99 eV for Mg on O (4+), −1.80 eV for interstitial Mg (2+), −4.48 eV for Ti on O (5+, spin 1/2), −2.17 eV for interstitial Ti (3+, spin 1/2), −0.52 eV for Ti on Mg (+, spin 1/2), −0.77 eV for Mg on O (3+, spin 1/2), −0.64 eV for Ti on O (4+), 2.75 eV for Ti on O (3+, spin 1/2), 2.73 eV for Mg on O (2+), 1.58 eV for the O vacancy (+, spin 1/2), 3.30 eV for O on Mg (2+), 6.64 eV for Ti on O (2+, spin 1), 4.02 eV for O on Mg (+, spin 1/2), 6.75 eV for O on Ti (+, spin 1/2) and 11.97 eV for Ti on O (+, spin 1/2). Ti on Mg (2+) has 6 O at 1.95 to 2.01 Å, where Mg had 6 O at 2.06 to 2.10 Å.", "n-type limit: 0.12 eV, counted from the conduction-band bottom into the gap. With the Fermi level there, Mg on Ti (2−) costs nothing. By HSE06's edges that is too near the edge to tell whether n-type doping is hindered. This is with chemical potentials, counted from the elements at 0 K, of −1.30 eV for Mg, −0.96 eV for Ti and −4.65 eV for O, in equilibrium with solid MgO from the Materials Project, solid MgTiO₃ from the Materials Project and solid TiO from the Materials Project.", "In that growth, with the Fermi level at the conduction-band bottom, the formation energies, in the order in which the acceptors would pin it, are −0.25 eV for Mg on Ti (2−), 0.28 eV for the Mg vacancy (2−), 3.08 eV for the Ti vacancy (4−), 7.22 eV for O on Ti (6−), 3.00 eV for interstitial O (2−), 7.85 eV for O on Ti (5−, spin 1/2), 4.97 eV for the Ti vacancy (3−, spin 1/2), 8.45 eV for O on Ti (4−), 6.25 eV for O on Mg (2−), 3.26 eV for Mg on Ti (−, spin 1/2), 10.15 eV for O on Ti (3−, spin 1/2), 4.09 eV for the Mg vacancy (−, spin 1/2), 4.72 eV for interstitial O (−, spin 1/2), 12.17 eV for O on Ti (2−), 9.11 eV for O on Mg (−, spin 1/2) and 14.92 eV for O on Ti (−, spin 1/2). Mg on Ti (2−) has 6 O at 2.02 to 2.15 Å, where Ti had 6 O at 1.89 to 2.06 Å.", "O on Mg (4+), O on Mg (3+) and O on Ti (2+) are left out, since each doesn't hold that charge here, and takes electrons from the valence band or from distant atoms. Interstitial Mg (+), O on Mg (4−), O on Mg (3−), Mg on O (2−), Mg on O (−), Ti on O (2−) and Ti on O (−) are left out, since each doesn't hold that charge here, and gives electrons to the conduction band or to distant atoms. Whether a defect holds a charge was tested only in PBEsol or r²SCAN, so a state that is left out might be held with the Fermi level between r²SCAN's band edge and HSE06's. The n-type limit lies beyond r²SCAN's own band edge, so such a state could pin the Fermi level sooner. One of the runs for each of Ti on O (6+) and O on Mg (4−) gave no usable energy, so a cheaper form may have been missed. A hole or an electron in a wide orbital that is made of a band's own states is taken to move with that band's edge from r²SCAN to HSE06. The formation energies above include that change, which is 1.07 eV for Ti on O (+, spin 1/2).", "A self-trapped electron in the perfect crystal, which isn't counted here, costs nothing with the Fermi level 0.72 eV below the conduction-band bottom, so by this method it pins the Fermi level there first.", "A separate study of Ti on Mg found a state at a charge of −1 that isn't counted here. In the same growth it would put the n-type limit at 0.49 eV, so the one that is given may be too hopeful."]}, "run_times": {"this_property": ["Our DFT code, r²SCAN single point (28 atoms, 36 k-points): 13 s on 4 vCPUs (AMD EPYC).", "Our DFT code, HSE06 single point (28 atoms, 32 k-points): 52 s on 16 vCPUs (AMD EPYC).", "Our DFT code, r²SCAN single point with band energies (28 atoms, 64 k-points, bands at 4 k-points): 22 s on 4 vCPUs (AMD EPYC).", "Our DFT code, r²SCAN DFPT Γ-point phonons, permittivity and Born charges with their ground state (28 atoms, 36 k-points, further k-points of its own for the field's response): 76 s on 16 vCPUs (AMD EPYC).", "pydefect, finite-size charge corrections, 126 runs: 2 to 4 s each on 4 vCPUs, summing to 5.0 min.", "Its runs, timed or not, include those on the perfect crystal, and any on an element, but not those behind its hull of competing phases."]}}